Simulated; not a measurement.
{"material": "amorphous GeO₂", "defect": "Y in place of Ge", "method": "These results are calculated by density functional theory, in the hybrid HSE06 unless a key names another functional. The film is modelled by 6 periodic cells, with no surface, which were chosen from 11 for a low energy and a wide gap. First the learned potential PET-MAD-S 1.6 quenched them from the melt at about 60 K/ps, with springs to keep hot anions from pairing. r²SCAN then aged each by keeping whichever of over 100 local disturbances lowered it, and r²SCAN+rVV10 relaxed it to zero stress. Plain r²SCAN then relaxed its atoms once more. Each site is a random Ge atom of a cell. The film only relaxes about the defect, and isn't melted or annealed with it, so an impurity that was there during growth may be bonded otherwise. Our plane-wave PAW DFT code relaxed each charge at fixed volume and spin, first in r²SCAN (500 eV) from distorted starts and from the neighbouring charges' structures, and then in HSE06 (450 eV) from the best of those, at the k-point (¼, ¼, ¼), with Γ too for the band edges. Spin–orbit coupling and zero-point motion are left out. Charged cells have Kumagai and Oba's correction, and vertical levels that of Gake et al., both in our own code, with the film's dielectric constants from perturbation theory in r²SCAN, at Γ in one to three of its cells.", "known_error": "In our tests, mostly on vacancies, H and main-group guests in oxides and nitrides, a site's thermodynamic level in HSE06 moved by 0.05 eV in VASP at the same structures (root mean square), by 0.2 in a cell four times as large, and by 0.2 with 60% more starts, which moved a mean of six sites by 0.1. Most hardly moved, and a few by 1 eV or more. Those starts moved HSE06's vertical levels by 0.4 eV, and formation energies in both HSE06 and r²SCAN by 0.2, apart from two sites in Si₃N₄. Where we compared them, HSE06's gaps of such cells lay from about 1.5 eV under measured ones (SiO₂ and AlN) to about 1 over (Nb₂O₅), so whether a level near an edge is in a real film's gap isn't settled.", "check_against_measurements": "In HSE06, eleven vertical levels in amorphous oxides were 0.9 eV from measured absorption, photoemission and detrapping energies (root mean square), which misses our bar of 0.6, though an absorption also has the attraction that these leave out. The error in a change was 1.2 eV, against 2.1 for predicting none. HSE06's thermodynamic levels in two silicate glasses failed against redox potentials in melts: under 80% of pairs were in order, and changes were worse than predicting none. A melt compensates each charge and these cells don't, and the errors follow the defect's charge, by about 1 eV for each unit.", "definitions": "A level is the Fermi level at which two relaxed charges are equal in energy, whatever barrier lies between them. A vertical level keeps the atoms of its first charge, and has no attraction between electron and hole. Each method's edges are its own highest filled and lowest empty levels of the same cell with nothing added. They can be tail states, and they and the film's own traps can lie on the miscoordinated atoms that a fast quench leaves. U is the level at which a charge gains an electron less that at which it loses one. It is given only at sites where every carrier is on or beside the defect, and the spin on the Y changes in both steps with no bond between anions made or broken, so its mean needn't be the difference of the mean levels. A carrier counts as spread if under about half of it lies in a sphere of 15 atoms' volume. So small a cell can't hold a shallow, hydrogen-like state. A state with no unpaired electron is spin-restricted. Each method has its own state of each charge, which is the lowest that it found, except that one with a spread carrier has to be 0.7 eV lower to count, and one with a carrier trapped elsewhere 0.5 eV. Charges that weren't tried can be lower, as the film itself can trap further carriers. A bond is any contact within 0.45 Å of the covalent radii's sum that no third atom bridges at over 80°. Formation energies have the Fermi level at the method's own valence edge, and exchange atoms with hcp Y and Ge. They leave out what the glass itself gained, where undoing the defect shows a gain. If the Y held all the change, its formal valence would be the charge plus 4. An atom's spin or share is that in its Voronoi cell.", "charges_tried": ["0", "−1"], "site": "3 of 6", "place_angstrom": [11.99, 11.28, 1.02], "bonds_of_the_Ge_that_was_there_in_r2scan": "O at 1.73, O at 1.73, O at 1.76, O at 1.76 Å", "the_host_cells_atoms_by_number_of_bonds_in_r2scan": {"Ge": {"4": 36}, "O": {"2": 72}}, "structure_before_relaxing_made_from_the_r2scan_host": {"lattice_angstrom": [[11.871, 0.337, -0.143], [0.337, 11.503, -0.163], [-0.143, -0.163, 11.832]], "positions_angstrom": {"Ge1": [6.49, 5.72, 2.57], "Ge2": [10.63, 5.95, 10.09], "Ge3": [8.64, 4.11, 6.23], "Ge4": [8.66, 0.97, 2.35], "Ge5": [1.53, 6.76, 9.7], "Ge6": [4.38, 7.47, 6.93], "Ge7": [0.75, 2.35, 8.6], "Ge8": [7.07, 1.89, 9.2], "Ge9": [2.0, 2.02, 1.75], "Ge10": [11.28, 3.76, 1.53], "Ge11": [10.43, 9.79, 6.23], "Ge12": [10.94, 9.11, 3.03], "Ge13": [4.74, 0.14, 9.96], "Ge14": [5.95, 2.52, 6.36], "Ge15": [2.96, 2.74, 10.77], "Ge16": [10.2, 1.43, 7.1], "Ge17": [7.87, 9.61, 2.32], "Ge18": [10.35, 2.69, 4.35], "Ge19": [2.46, -0.08, 8.07], "Ge20": [8.98, 5.79, 0.71], "Ge21": [9.36, 3.16, 10.89], "Ge22": [9.09, 7.11, 7.65], "Ge23": [6.32, 7.17, 9.45], "Ge24": [1.17, 9.81, 10.39], "Ge25": [5.7, 9.36, 11.66], "Ge26": [5.48, 4.32, 10.56], "Ge27": [6.53, 2.87, 1.51], "Ge28": [1.08, 4.96, 7.02], "Ge29": [4.41, 2.28, 3.77], "Ge30": [5.75, 7.99, 4.33], "Ge31": [1.73, 9.08, 6.42], "Ge32": [0.99, 6.77, 4.46], "Ge33": [3.48, 6.62, 2.73], "Ge34": [3.84, 4.47, 5.81], "Ge35": [3.2, 8.12, 0.17], "O36": [11.49, 7.48, 3.33], "O37": [11.06, 1.67, 5.58], "O38": [2.1, 1.61, 7.77], "O39": [6.76, 9.13, 3.55], "O40": [5.52, 8.43, 6.01], "O41": [2.46, 7.19, 1.43], "O42": [9.08, 2.77, 7.31], "O43": [4.82, 8.44, 0.72], "O44": [2.28, 10.72, 6.39], "O45": [10.09, 0.27, 1.73], "O46": [4.38, 3.99, 4.21], "O47": [9.88, 4.24, 5.01], "O48": [7.93, 7.46, 8.9], "O49": [0.08, 3.75, 7.76], "O50": [7.67, 6.58, 1.54], "O51": [3.05, 7.05, 10.5], "O52": [8.33, 4.36, -0.11], "O53": [6.54, 6.42, 4.16], "O54": [0.44, 5.8, 10.69], "O55": [4.79, 3.66, 7.03], "O56": [0.74, 8.33, 9.57], "O57": [7.11, 3.57, 5.57], "O58": [8.68, 1.9, 9.9], "O59": [10.59, 2.71, 0.29], "O60": [4.82, 10.84, 11.33], "O61": [4.43, 10.92, 8.32], "O62": [7.86, 1.84, 1.06], "O63": [2.23, 5.81, 3.68], "O64": [4.19, 7.98, 3.56], "O65": [1.06, 0.57, 1.58], "O66": [0.29, 6.03, 5.89], "O67": [5.19, 6.67, 8.23], "O68": [9.32, 8.48, 6.59], "O69": [6.66, 1.46, 7.54], "O70": [6.44, 0.49, 10.02], "O71": [2.78, 1.84, 3.31], "O72": [0.3, 9.51, 2.17], "O73": [10.33, 5.21, 1.71], "O74": [7.35, 9.62, 0.65], "O75": [1.84, 11.0, 9.33], "O76": [2.95, 8.32, 7.47], "O77": [11.46, 2.91, 3.05], "O78": [10.56, 6.72, 8.52], "O79": [6.13, 5.95, 10.69], "O80": [3.72, 4.3, 10.41], "O81": [9.85, 11.31, 6.92], "O82": [3.98, 1.7, 9.82], "O83": [1.92, 5.91, 8.23], "O84": [11.67, 10.81, 11.13], "O85": [1.7, 8.34, 4.85], "O86": [10.59, 10.02, 4.5], "O87": [3.21, 2.17, 0.51], "O88": [3.9, 6.21, 5.83], "O89": [6.46, 3.53, 9.34], "O90": [1.13, 3.53, 1.41], "O91": [9.57, 6.65, 11.31], "O92": [7.99, 11.25, 2.85], "O93": [11.98, 9.39, 6.93], "O94": [5.69, 3.48, 0.15], "O95": [11.3, 1.53, 8.46], "O96": [8.88, 1.99, 3.73], "O97": [5.07, 1.51, 5.2], "O98": [4.82, 5.72, 2.0], "O99": [5.89, 8.75, 10.04], "O100": [9.41, 8.8, 2.23], "O101": [2.19, 4.01, 6.08], "O102": [1.3, 2.78, 10.2], "O103": [5.44, 1.89, 2.43], "O104": [2.25, 9.48, 11.74], "O105": [10.28, 4.25, 9.87], "O106": [7.13, 4.12, 2.59], "O107": [8.41, 5.7, 6.88], "Y108": [11.99, 11.28, 1.02]}}, "gap_in_hse06_ev": 5.15, "gap_in_r2scan_ev": 3.84, "levels": [{"charges": "0/−1", "above_valence_edge_in_hse06_ev": 2.31, "below_conduction_edge_in_hse06_ev": 2.84, "above_valence_edge_in_r2scan_ev": 1.52, "notes_on_hse06": ["Here the spin changes on the atoms beside the Y, and hardly on the Y itself."]}], "vertical_levels": [{"from_charge": "0", "to_charge": "−1", "above_valence_edge_in_hse06_ev": 4.29, "below_conduction_edge_in_hse06_ev": 0.86}, {"from_charge": "−1", "to_charge": "0", "above_valence_edge_in_hse06_ev": 0.89, "below_conduction_edge_in_hse06_ev": 4.26}], "states_in_hse06": [{"charge": "0", "unpaired_electrons": 1, "carriers": "on or beside the defect", "lowest_of_the_charges_tried_at_fermi_levels": "below 2.31 eV", "formation_energy_in_r2scan_ev": -3.09, "bonds_of_the_added_Y": "O at 2.07, O at 2.13, O at 2.15, O at 2.30, O at 2.52, O at 2.66 Å", "atoms_with_most_spin": [{"atom": "O72", "spin": 0.72, "from_the_added_atom_angstrom": 2.3, "bonds": "Ge at 1.77, Y at 2.30 Å"}, {"atom": "O45", "spin": 0.27, "from_the_added_atom_angstrom": 2.2, "bonds": "Ge at 1.72, Y at 2.15 Å"}], "other_minima": [{"uncorrected_energy_over_this_in_hse06_ev": 0.75, "unpaired_electrons": 1}], "unpaired_electrons_tried_in_either_method": [1], "starts": {"HSE06": 3, "r²SCAN": 10}, "largest_force_ev_per_angstrom": 0.032, "relaxed_positions_of_atoms_that_moved_over_0.15_angstrom": {"Ge4": [8.51, 0.8, 2.49], "Ge8": [7.19, 1.94, 9.08], "Ge9": [2.1, 2.43, 1.74], "Ge10": [11.14, 3.6, 1.68], "Ge11": [10.43, 9.93, 6.37], "Ge12": [10.69, 9.14, 3.2], "Ge13": [4.74, 0.28, 10.04], "Ge15": [3.0, 3.03, 10.79], "Ge16": [10.25, 1.46, 7.26], "Ge17": [7.67, 9.54, 2.36], "Ge18": [10.26, 2.39, 4.42], "Ge19": [2.62, -0.02, 7.99], "Ge20": [8.91, 5.65, 0.77], "Ge24": [0.89, 9.76, 9.94], "Ge25": [5.55, 9.33, 11.67], "Ge26": [5.67, 4.32, 10.43], "Ge31": [1.81, 9.23, 6.35], "Ge33": [3.39, 6.77, 2.68], "Ge35": [2.85, 8.3, 0.15], "O37": [11.08, 1.55, 5.71], "O39": [6.74, 9.11, 3.74], "O41": [2.26, 7.4, 1.5], "O43": [4.43, 8.7, 0.72], "O44": [2.63, 10.75, 6.27], "O45": [9.83, -0.07, 1.82], "O47": [9.92, 4.03, 4.93], "O51": [2.91, 7.17, 10.54], "O55": [4.79, 3.52, 6.95], "O56": [0.64, 8.18, 9.26], "O59": [10.66, 2.56, 0.29], "O61": [4.63, 11.18, 8.29], "O62": [7.99, 1.91, 1.23], "O65": [1.4, 1.05, 1.06], "O68": [9.49, 8.52, 6.77], "O70": [6.39, 0.78, 10.09], "O71": [2.81, 2.0, 3.29], "O72": [-0.06, 9.77, 2.39], "O73": [10.08, 4.95, 1.89], "O74": [7.14, 9.25, 0.73], "O75": [2.09, 10.68, 9.1], "O77": [11.15, 2.39, 2.94], "O78": [10.51, 6.63, 8.65], "O80": [3.96, 4.32, 10.09], "O81": [9.81, 11.39, 7.13], "O82": [3.56, 1.52, 10.18], "O83": [1.97, 5.77, 8.26], "O84": [11.4, 10.94, 10.34], "O85": [1.58, 8.47, 4.81], "O86": [10.33, 10.06, 4.64], "O87": [3.21, 3.27, 0.68], "O89": [6.66, 3.61, 9.17], "O90": [0.91, 3.76, 1.84], "O91": [9.61, 6.52, 11.47], "O92": [7.54, 11.24, 2.63], "O93": [12.09, 9.86, 6.89], "O94": [5.84, 3.37, -0.07], "O95": [11.4, 1.61, 8.56], "O96": [8.76, 1.59, 4.03], "O97": [5.25, 1.51, 5.04], "O98": [4.7, 5.87, 1.94], "O100": [9.22, 8.75, 2.38], "O102": [1.37, 3.07, 10.14], "O103": [5.33, 1.89, 2.23], "O104": [1.62, 9.46, 11.6], "O105": [10.41, 4.18, 9.97], "O106": [6.93, 4.09, 2.55], "O107": [8.61, 5.76, 6.73], "Y108": [11.99, 11.63, 0.53]}}, {"charge": "−1", "unpaired_electrons": 0, "lowest_of_the_charges_tried_at_fermi_levels": "above 2.31 eV", "formation_energy_in_r2scan_ev": -1.58, "correction_included_in_hse06_ev": 0.21, "bonds_of_the_added_Y": "O at 2.09, O at 2.09, O at 2.14, O at 2.18, O at 2.51 Å", "unpaired_electrons_tried_in_either_method": [0], "starts": {"HSE06": 1, "r²SCAN": 7}, "largest_force_ev_per_angstrom": 0.038, "relaxed_positions_of_atoms_that_moved_over_0.15_angstrom": {"Ge4": [8.57, 0.93, 2.48], "Ge5": [1.61, 6.63, 9.63], "Ge9": [2.07, 2.19, 1.74], "Ge12": [10.72, 9.0, 3.13], "Ge17": [7.68, 9.69, 2.38], "Ge19": [2.57, -0.13, 7.93], "Ge24": [0.95, 9.67, 9.98], "Ge30": [5.58, 8.04, 4.29], "Ge32": [0.81, 6.74, 4.49], "Ge33": [3.32, 6.64, 2.7], "Ge35": [3.0, 8.18, 0.13], "O36": [11.14, 7.35, 3.65], "O39": [6.37, 9.26, 3.41], "O43": [4.57, 8.62, 0.74], "O44": [2.53, 10.65, 6.22], "O45": [9.91, 0.1, 1.93], "O53": [6.48, 6.54, 4.08], "O56": [0.79, 8.1, 9.23], "O61": [4.57, 11.01, 8.22], "O63": [2.06, 5.84, 3.66], "O64": [3.98, 7.95, 3.62], "O65": [1.25, 0.78, 1.32], "O68": [9.41, 8.5, 6.71], "O72": [0.08, 9.13, 2.22], "O73": [10.2, 5.07, 1.8], "O75": [2.01, 10.74, 9.12], "O76": [2.86, 8.23, 7.37], "O77": [11.36, 2.74, 3.08], "O80": [3.84, 4.34, 10.27], "O83": [2.07, 5.66, 8.26], "O84": [11.42, 10.68, 10.47], "O85": [1.5, 8.33, 4.82], "O86": [10.42, 10.02, 4.56], "O87": [3.3, 2.68, 0.6], "O90": [1.06, 3.66, 1.57], "O92": [7.71, 11.33, 2.9], "O93": [12.03, 9.75, 6.91], "O96": [8.78, 1.94, 3.89], "O100": [9.11, 8.73, 2.48], "O104": [1.81, 9.35, 11.56], "Y108": [12.01, 11.14, 0.75]}}]}